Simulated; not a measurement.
{"formula": "BaSi4O9", "space_group": "P321", "property": "vacancy", "of": {"defect": "Si vacancy", "site": ["Si", "6g", 0.1477, 0.6649, 0.4125], "charge": 0}, "method": {"name": "r²SCAN supercell, relaxed in a fixed cell", "program": "dft", "known_error": "In 25 pure metals the vacancy's energy was 0.3 eV from the measured one on average and up to 1.1 eV off, and five vacancies other than O's in compounds with a gap were 0.2 to 1.1 eV too low; no alloy or metallic compound was checked, and of magnetic compounds only two oxides, whose O vacancies were 0.3 and 0.9 eV too high."}, "notes": ["Those differ slightly, which adds to the error of any difference between the runs, and can by itself fail a check.", "It is in a supercell of 126 atoms that repeats every 11.3 Å.", "In the compound the chemical potential of Si is at most its element's, and wherever it is lower, the vacancy costs less by as much.", "Only the neutral defect was calculated, though in a crystal with a gap a charged one may cost less.", "An element's sites are numbered in the order in which the structure lists them.", "The remaining notes are on the crystal's structure and ground state.", "The measured crystal that matches it was made under high pressure, and may be only metastable at normal pressure.", "A real form can lie above another if it is made at high pressure or temperature. DFT can also misrank two forms, as r²SCAN puts rutile above anatase, and hcp Co above bcc.", "The gap in r²SCAN is typically 20 to 30% too narrow, by our tests."], "caution": "Some of these results are doubtful; see the notes after them.", "values": {"formation_energy_with_its_atom_put_in_its_element_eV": 12.02, "element_as": "Si (space group Fd-3m)", "change_of_net_moment_muB": 0.0}, "structure": {"cell": {"a": 11.266, "c": 4.487}, "sites": [["Ba", "3e", 0.3343, 0, 0], ["Si", "1a", 0, 0, 0], ["Si", "2d", "1/3", "2/3", 0.9032], ["Si", "3f", 0.8188, 0, 0.5], ["Si", "6g", 0.1477, 0.6649, 0.4125], ["O", "3f", 0.5289, 0, 0.5], ["O", "6g", 0.0713, 0.1491, 0.7657], ["O", "6g", 0.1114, 0.7863, 0.33], ["O", "6g", 0.186, 0.6018, 0.1308], ["O", "6g", 0.2586, 0.7406, 0.6759]], "relaxed_in": "r²SCAN", "starting_structure": "a measured one from the Crystallography Open Database"}, "ground_state": {"method": "r²SCAN", "program": "dft", "energy_above_hull_meV_per_atom": 30, "magnetic_order": "none"}, "notes_on_the_results": {"notes": ["Of the sites that DFT relaxed, the cheapest is Si4. With no atom moved, it would take 18.07 eV in a run without spin, and perhaps far less with spin.", "Relaxing moves the nearest atoms: 4 O by between 0.97 Å inwards and 0.38 Å outwards. That counts only the distance from the site, and the whole move is up to 2.17 Å. The distances that shorten by 0.4 Å or more, to under 3.6 Å, are 1 Ba–O from 3.14 to 2.50 Å, 2 O–O from 2.77 to 1.44 Å, 1 O–Si from 4.27 to 2.63 Å, 1 O–Si from 3.75 to 2.77 Å, 1 O–Si from 3.96 to 3.10 Å, 1 O–O from 3.09 to 2.69 Å and 3 more, which may include new bonds.", "The crystal's gap in r²SCAN is 5.32 eV, and the vacancy leaves 2.0 electrons in it, about 0.6 eV above the valence band, and 2.0 electrons in it, about 1.1 eV above the valence band. Its empty levels lie down to about 0.1 eV under the conduction band, and further filled levels lie up to about 0.2 eV above the valence band.", "A learned potential (PET-OMat) gave DFT its first guess. It also pushed the atoms around this vacancy to look for other minima, and the lowest that it reached in that way led DFT to the form that counts. Such a search can miss a still lower one. Six further starting structures for DFT, on one of the sites, had a new bond or two between the vacancy's anions. Those gave no clearly lower form. Also relaxed: Si4 from a starting structure with bonded anions, 0.51 eV higher (its largest move is O's 2.10 Å, its shortest new contact is O–O at 1.44 Å and its highest filled level lies about 0.7 eV above the valence band); Si4 from a starting structure with bonded anions, 1.10 eV higher (its largest move is O's 1.21 Å, its shortest new contact is O–O at 1.33 Å and its highest filled level lies about 0.4 eV above the valence band); Si4 from a starting structure with bonded anions, 1.35 eV higher (its largest move is O's 1.58 Å, its shortest new contact is O–O at 1.46 Å and its highest filled level lies about 2.1 eV above the valence band); Si4 from the undistorted crystal, 1.70 eV higher; Si4 from a starting structure with bonded anions, 2.00 eV higher; Si4 from a starting structure with bonded anions, 2.67 eV higher. Further sites were relaxed only with that potential, which puts Si2 and Si1 higher, though it can misrank them, but can't rule out Si3.", "The remaining notes are on the crystal's structure and ground state.", "The crystal's relaxation began in space group P3 with 42 atoms in the primitive cell, and ended within 0.03 Å of the higher symmetry of space group P321.", "Another structure of this formula, one from the Materials Project in space group P-6c2, lies 21 meV per atom below the crystal."]}, "run_times": {"this_property": ["The learned potential PET-OMat, relaxations of a supercell with a vacancy (125 atoms, 4 defect positions): 6.2 min on 16 vCPUs (AMD EPYC).", "r²SCAN relaxation in a fixed cell, 10 runs (9 k-points): from 85 s (125 atoms, 7 steps) to 5.8 min (125 atoms, spin-polarised, 15 steps) on 16 vCPUs (AMD EPYC), summing to 27 min.", "r²SCAN single point, 20 runs: from 14 s (42 atoms, 27 k-points) to 2.7 min (125 atoms, 9 k-points, spin-polarised) on 16 vCPUs (AMD EPYC), summing to 30 min.", "r²SCAN single point, 2 runs (125 atoms, 9 k-points, spin-polarised): 4.6 to 4.9 min each on 16 vCPUs (AMD EPYC).", "r²SCAN relaxation in a fixed cell (125 atoms, 9 k-points, spin-polarised, 13 steps): 44 min on 16 vCPUs (AMD EPYC).", "Together these used 31 vCPU-hours.", "Its runs, timed or not, include those on the perfect crystal, but not any shared ones behind its element's energy."]}}